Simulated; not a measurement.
{"formula": "Cu2CdSiTeSe3", "space_group": "Cm", "property": "barrier to an ion's migration", "of": {"ion": "Cu", "charge": 1, "mechanism": "interstitial", "path": "the easiest"}, "method": {"name": "HSE06 in a supercell, on paths from nudged elastic bands in the learned potential PET-MAD", "program": "The DFT code, with UPET 0.3.1 and ASE 3.30 for the paths", "known_error": "In our tests on 21 barriers of charged defects in insulators, nearly all of them vacancies, HSE06 missed the measured one by 0.16 eV on average and was too low in 17, where r²SCAN missed by 0.13 eV."}, "notes": ["The barrier is the least energy, above the lowest form of one isolated interstitial, at which the hops that were found join into an endless path. The energy to make the interstitial, its binding to other defects, and zero-point motion are left out.", "The supercell has 64 atoms and repeats every 11.7 Å, with the crystal's lattice held. The interstitial is made by adding Cu⁺, against a uniform background charge, so no polaron goes with it. The lattice is r²SCAN's, and HSE06's own could give another barrier. The potential has no notion of charge, so its own energies may be those of another charge.", "The potential's own figures and the hops' lengths come from structures that the learned potential PET-MAD relaxed and DFT didn't. The potential was trained on r²SCAN, and has no notion of charge.", "HSE06 samples the supercell's whole zone with a mesh of 4 k-points.", "The search follows a limited number of forms and hops, and can miss a lower path.", "Fixed settings of the search for hops, unless a run says otherwise: BFGS relaxes the defect's forms to 0.015 eV/Å or for 150 steps, whichever comes first. Each hop is first relaxed halfway along, in up to 5 of the roomiest ways past the atoms in between. Only hops that may bear on a barrier, and a few more, get a band, by one of those ways. Another way gets one only if its middle lies below that band's top, so a lower way can be missed. A band starts with 5 to 9 images between its ends, and has springs of 1 eV/Å² and the improved tangent. FIRE moves it to 0.3 eV/Å or for 25 steps, and then, with its top image climbing and looser limits for the others, to 0.04 eV/Å or for 80 steps. A band that passes a resting place is split there. A top image that hasn't settled is then moved on its own, by BFGS. A hop is given up if its ends relax to other places, if over 0.12 eV/Å is left on its top image, or if an atom jumps over 2.2 Å between images. In a larger cell BFGS relaxes each form and saddle to 0.01 eV/Å or for 110 steps, with a saddle kept from moving along its unstable mode, or along its band if none is found. It counts as lost there if its fastest atom's distance to one of its 4 nearest neighbours changes by over 0.3 Å. Any band still running 120 minutes into the search is stopped, and so is any relaxation at 180 minutes.", "Fixed settings of the denser bands in PET-MAD: up to 12 hops that still have no saddle, and may decide the easiest path or the barrier that was asked for, get such bands from two starts, and keep the lower. Those have 7 to 35 images between their ends, whatever number the run has set, and springs of 5 eV/Å². FIRE moves them whole for up to 250 steps, and only then do their top images climb, by BFGS. They are given up 220 minutes into the search, and in this potential the search's other two limits on time are 180 minutes longer than usual.", "Fixed settings of DFT's correction of a hop: it takes up to 10 quasi-Newton steps, which start from the potential's force constants and move no atom over 0.2 Å. They end once the next is predicted to change the energy by under 0.02 eV, or 0.06 after the last that is allowed, and that change is added. A saddle whose first forces reach 0.15 eV/Å (rms) is also tested by a step off it, if any step is left. HSE06 takes its own such steps after the semilocal functional's, from that one's geometry and force constants wherever it has settled the cell.", "The values leave out spin–orbit coupling.", "The remaining notes are on the crystal's structure and ground state.", "r²SCAN puts Cu's and Ag's filled d levels too high, so such a compound's gap is typically 0.6 to 1.1 eV too narrow, and can close."], "caution": "Some of these results are doubtful; see the notes after them.", "structure": {"cell": {"a": 8.287, "b": 8.237, "c": 6.878, "beta": 126.03}, "sites": [["Cu", "4b", 0, 0.2373, 0], ["Cd", "2a", 0.4943, 0, 0.4776], ["Si", "2a", 0.9767, 0, 0.4798], ["Te", "2a", 0.3524, 0, 0.7599], ["Se", "2a", 0.8913, 0, 0.7448], ["Se", "4b", 0.3576, 0.2779, 0.2237]], "relaxed_in": "r²SCAN", "starting_structure": "a calculated one from the Open Quantum Materials Database"}, "values": {"barrier_eV": 0.2, "path_crosses_the_crystal": "along a", "hops_calculated_in_DFT": [{"between": "form A and form B", "length_Å": 2.7, "saddle_above_the_lowest_form_eV": 0.2}, {"between": "form A and form B", "length_Å": 2.84, "saddle_above_the_lowest_form_eV": 0.2}], "energy_above_the_lowest_form_eV": {"form A": 0.0, "form B": 0.2}, "neighbours_of_the_moving_ion": {"at_the_limiting_saddle": "4 Se at 2.69 to 3.04 Å, 1 Si at 2.69 Å and 2 Cu at 2.54 to 2.61 Å", "nearest_other_atom_there": "Cd at 2.72 Å", "nearest_Se_there_had_they_not_moved": "2.75 to 2.98 Å"}, "by_the_learned_potential_alone": {"barrier_without_size_correction_eV": 0.32, "energies_along_the_limiting_hop_without_size_correction_eV": [0.0, 0.07, 0.12, 0.21, 0.29, 0.32, 0.31], "limiting_hop_bows_by_Å": 0.4}}, "ground_state": {"method": "r²SCAN", "program": "dft", "energy_above_hull_meV_per_atom": 21, "magnetic_order": "none"}, "notes_on_the_results": {"notes": ["As the potential relaxes it in this supercell, without DFT, the interstitial can rest in several forms. Form A is at (0.75, 0.25, 0.49), with 3 Se at 2.55 to 2.63 Å, 1 Te at 2.65 Å, 2 Si at 2.92 to 3.10 Å and 2 Cu at 2.63 Å. Form B, which is 0.31 eV higher, is at (0.15, 0.20, 0.82), with 2 Se at 2.49 to 2.52 Å, 1 Si at 2.63 Å, 1 Te at 2.66 Å and 2 Cu at 2.40 to 2.45 Å. Form C, which is 0.33 eV higher, is at (0.63, 0.50, 0.27), with 1 Si at 2.50 Å, 1 Te at 2.66 Å, 1 Cd at 2.67 Å, 4 Se at 2.72 to 3.06 Å and 2 Cu at 2.43 to 2.48 Å. Form D, which is 0.42 eV higher, is at (0.13, 0.50, 0.17), with 2 Se at 2.51 Å, 1 Si at 2.50 Å, 1 Te at 2.58 Å and 2 Cu at 2.44 Å.", "The barrier isn't corrected for the strain between the defect and its periodic copies, which is often worth 0.1 eV. The potential's correction, from a cell of 320 atoms (21.4 Å), wasn't applied, since not every form and saddle could be followed into that cell.", "For comparison, r²SCAN by the DFT code puts the limiting saddle 0.13 eV above the same form of the interstitial, in the same supercell, where HSE06 has 0.20. r²SCAN's forces were already small for the interstitial, which it left as the potential had relaxed it.", "On the interstitial as the potential had relaxed it, HSE06 found forces of 0.20 eV/Å (rms), and took 1 step, which moved atoms by up to 0.12 Å. On the saddle as r²SCAN had relaxed it, HSE06 found forces of 0.19 eV/Å (rms), and took 1 step, which moved atoms by up to 0.16 Å.", "Of 34 candidate hops, the potential has a finished band for 20. The search dropped 4 of the 34 beforehand, for lying over about 5 eV halfway or for sliding to another resting place. With no correction for the cell's size, it has the limiting hop's top at 0.32 eV. The lowest hops that this calculation left to the potential are one from form A to form C, of 2.48 Å, with its top at 0.33 eV; one from form B to form C, in which 2 atoms move together, by 2.56 and 2.23 Å, at 0.39 eV; one from form A to form B, in which 2 atoms move together, by 2.74 and 2.23 Å, at 0.40 eV. Those with no finished band include one from form B to form D, in which 2 atoms move, by 2.46 and 2.38 Å, whose roughly relaxed middle lies at 0.38 eV (though its saddle is probably over 0.42).", "HSE06's barrier was sought only for the easiest path. In the semilocal functional, the easiest path takes 0.13 eV, and joining hops into one network in all three directions takes 0.32 eV, by a calculation that rests partly on structures which only the potential relaxed.", "In the supercell the potential has 0.32 eV for the saddle that limits its own easiest path, and on the same structures, with no atom moved, a second potential, PET-OMat, has 0.10 eV."]}, "run_times": {"this_property": ["HSE06 single point (8 atoms, 48 k-points): 22 s on 16 vCPUs (AMD EPYC).", "HSE06 single point, 10 runs (65 atoms, 4 k-points, charged cell): 78 s to 2.4 min each on 32 vCPUs (AMD EPYC), summing to 19 min.", "r²SCAN single point (8 atoms, 48 k-points): 9 s on 4 vCPUs (AMD EPYC).", "r²SCAN single point, 6 runs (65 atoms, 4 k-points, charged cell): 21 to 28 s each on 16 vCPUs (AMD EPYC), summing to 2.3 min.", "The learned potential PET-MAD, relaxations and nudged elastic bands for an interstitial's hops, then single points of the smaller cell in PET-OMat (65 atoms, at least 20 paths, minima and saddles relaxed again with 321 atoms): 66 min on 16 vCPUs (AMD EPYC).", "The learned potential PET-MAD, finite-difference Hessian to precondition DFT's steps, 4 runs (65 atoms): 66 to 70 s each on 4 vCPUs (AMD EPYC), summing to 4.6 min.", "Together these used 29 vCPU-hours."]}}